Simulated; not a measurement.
{"formula": "Ba7La", "space_group": "Fm-3m", "property": "magnetic ground state among collinear orders", "method": {"name": "r²SCAN", "program": "dft", "known_error": "On metals with no moment on V to Ni or in an f shell in our tests, it told rightly whether a magnet has a net moment or is an antiferromagnet in 4 of 7, gave moments to 7 of 18 that have no magnetic order, and made weak magnets' moments several times too large. Its competing phases and elements may have used any of our builds. Put on one zero, their energies agreed within 0.13 meV per atom in nine of ten, but about one magnetic run in fifty ended in another state."}, "notes": ["The moments are spins alone, and a site's is that within a sphere whose radius is about 0.4 of its atom's shortest bond.", "A label such as Ba1 counts that element's sites, in the structure's order.", "The polarisation is averaged over about 0.1 eV.", "r²SCAN can give a metal moments that are too large, or that the real one lacks, and can choose the wrong order."], "caution": "Some of these results are doubtful; see the notes after them.", "structure": {"cell": {"a": 12.54}, "sites": [["Ba", "4a", 0, 0, 0], ["Ba", "24d", 0, 0.25, 0.25], ["La", "4b", 0.5, 0.5, 0.5]], "relaxed_in": "r²SCAN", "starting_structure": "a calculated one from the Alexandria database"}, "values": {"magnetic_order": "ferromagnetic", "kind_of_order_is_decided_in_this_method": false, "net_moment_μB_per_formula_unit": 1.16, "magnetisation_T": 0.027, "site_moments_μB": {"Ba1": 0.14, "Ba2": 0.1, "La": 0.53}, "spin_polarisation_at_fermi_level_percent": 67, "list_of_orders": [{"order": "parallel spins", "energy_meV_per_magnetic_atom": 0}, {"order": "spins opposed in half of the La–La pairs at 8.86 Å (0.7 μB on La)", "energy_meV_per_magnetic_atom": 27}, {"order": "spins opposed in 1/4 of the La–La pairs at 8.86 Å (0.7 μB on La)", "energy_meV_per_magnetic_atom": 42}, {"order": "spins opposed in 2/3 of the La–La pairs at 8.86 Å (0.9 μB on La)", "energy_meV_per_magnetic_atom": 190}]}, "ground_state": {"method": "r²SCAN", "program": "dft", "energy_above_hull_meV_per_atom": 79}, "notes_on_the_results": {"notes": ["By their coarse meshes of k-points, the list's energies can be several meV off.", "The magnetic order is undecided, since the lowest states are too close to rank with confidence. One of them has opposed spins and no net moment, and the values are for another.", "This is the lowest state found from five collinear starts. The list's distances and energies, per La, are from rougher runs with fewer k-points, on the structure relaxed from parallel spins. With the two compared states relaxed and with the full k-points, the best other state lies 3.7 meV per La higher. The list leaves out the state without moments, which lies at +452."]}}